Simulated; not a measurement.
{"formula": "Rb3H6TeO6Cl3", "space_group": "R-3c", "property": "refractive index and optical absorption", "method": {"name": "r²SCAN by independent particles, moved to HSE06's gap, without excitons, local fields, phonons or spin–orbit coupling", "program": "dft", "known_error": "In our tests on 54 crystals with direct gaps over 1.2 eV, it missed the refractive index measured below the gap by 3% on average, while Abbe numbers were about a quarter too high, and absorption near the edge was often only half the measured."}, "notes": ["The remaining notes are on the crystal's structure and ground state.", "The gap in r²SCAN is typically 20 to 30% too narrow, by our tests."], "structure": {"cell": {"a": 14.614, "c": 10.533}, "sites": [["Rb", "18e", 0.4539, 0, 0.25], ["H", "36f", 0.0599, 0.1459, 0.3469], ["Te", "6b", 0, 0, 0], ["Cl", "18e", 0.2349, 0, 0.25], ["O", "36f", 0.022, 0.1197, 0.8995]], "relaxed_in": "r²SCAN", "starting_structure": "a calculated one from the Materials Project"}, "values": {"refractive_index_at_long_wavelengths": 1.58, "electronic_permittivity": 2.49, "refractive_index_at_589_nm": 1.59, "refractive_index_at_589_nm_by_polarisation": {"across c": 1.6, "along c": 1.58}, "birefringence_at_long_wavelengths": 0.024, "birefringence_at_589_nm": 0.025, "abbe_number": 52, "onset_of_direct_absorption_at_1_per_μm_eV": 5.31, "onset_above_band_gap_eV": 0.06, "onset_of_direct_absorption_at_10_per_μm_eV": 5.96, "direct_absorption_at_589_nm_per_μm": 0, "efficiency_of_an_ideal_solar_cell_0.5_μm_thick_by_direct_absorption_percent": 0.0}, "ground_state": {"method": "r²SCAN", "program": "dft", "energy_above_hull_meV_per_atom": 0, "magnetic_order": "none"}, "notes_on_the_results": {"notes": ["Every transition is moved up by 0.91 eV, which makes the least direct gap 5.29 eV, as in HSE06. The band gap in HSE06 is 5.25 eV, and without phonons nothing is absorbed between the two.", "The transition across r²SCAN's least direct gap, at Γ, is allowed: its Kane energy 2|p|²/m is 1.21 eV, as a mean over polarisations (1.8 across c and 0.05 along c). That is summed over the 3 transitions within about 0.03 eV of the lowest.", "The polarisations' onsets lie close together: their spread, from where one reaches 1 per μm to where all do, is 0.04 eV.", "Up to 12 eV, the mean ε₂, smoothed, has 5 peaks, of which the lowest in energy and the most prominent are 0.56 at 6.0 eV, 1.8 at 8.6 eV, 3.0 at 9.8 eV and 3.1 at 11.8 eV.", "The onsets share the error of HSE06's gap. In our tests on crystals other than halides to which it gave 4 to 6 eV, HSE06 missed 14 measured band gaps by 0.4 eV on average, nearly always too narrow, and 28 edges of absorption by as much, either way."]}, "run_times": {"this_property": ["HSE06 single point (38 atoms, 2×2×2 k-mesh): 15 s on 16 vCPUs (AMD EPYC).", "r²SCAN single point with independent-particle optics, 2 runs (38 atoms, 3×3×3 k-mesh): 28 s (1 k-point for the optics, 71 empty bands) and 8.2 min (130 empty bands) on 4 vCPUs (AMD EPYC).", "Together these used 39 vCPU-minutes."]}}